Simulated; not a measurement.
{"formula": "Fr2RbAlCl6", "space_group": "Fm-3m", "property": "relaxed structure and formation energy", "method": {"name": "r²SCAN+rVV10", "program": "dft", "known_error": "On compounds with a large volume per atom in our tests, it missed measured formation enthalpies by 0.06 eV per atom and volumes by 1.7% on average."}, "notes": ["A learned potential took the relaxation's first steps, and DFT finished it. No distortion of lower symmetry was looked for, except any that an order of spins or orbitals brings, so the crystal may be unstable against one.", "The values with spin–orbit coupling rest on a further run, with no atom moved. All the others leave it out.", "The hull is built from a list of measured and predicted phases of these elements, in the same method. Most of those were relaxed by a learned potential and then loosely by DFT, which in a few left the potential's cell as it was.", "The formation energy is relative to bcc Fr (a calculated form, as the solid has never been made), bcc Rb, fcc Al and Cl₂ molecules.", "Our list of phases has no other structure of this formula, so none was compared.", "Nearly all the compounds of Fr from which the hull is built are copies of like elements' compounds, so a missing competing phase is likelier than usual.", "Francium has no stable isotope, so this crystal is radioactive.", "The gap of a halide in r²SCAN+rVV10 is typically 25 to 35% too narrow, by our tests."], "values": {"formation_energy_eV_per_atom": -2.179, "energy_above_hull_meV_per_atom": 4, "band_gap_eV": 5.36, "gap_is_direct": true, "least_direct_gap_eV": 5.36, "density_g_per_cm3": 4.09, "volume_Å3_per_atom": 31.31, "magnetic_order": "none", "formation_energy_with_spin_orbit_eV_per_atom": -2.178, "band_gap_with_spin_orbit_eV": 5.34, "least_direct_gap_with_spin_orbit_eV": 5.34, "dimensions_of_bonding": 3, "is_polar": false, "nearest_neighbours_Å": {"Al–Cl": 2.33, "Rb–Cl": 3.06, "Fr–Cl": 3.83}, "neighbours": {"Fr": "12 Cl at 3.83 Å [FrCl₁₂ cuboctahedron]", "Rb": "6 Cl at 3.06 Å [RbCl₆ octahedron]", "Al": "6 Cl at 2.33 Å [AlCl₆ octahedron]", "Cl": "1 Al at 2.33 Å, 1 Rb at 3.06 Å and 4 Fr at 3.83 Å"}, "lowest_mixture_of_other_formulas": [{"formula": "FrAlCl4", "space_group": "Pnma", "share_of_atoms": 0.6, "formation_energy_eV_per_atom": -2.123, "structure_is_by_analogy": true}, {"formula": "FrCl", "space_group": "Pm-3m", "share_of_atoms": 0.2, "formation_energy_eV_per_atom": -2.266, "structure_is_by_analogy": true}, {"formula": "RbCl", "space_group": "Pm-3m", "share_of_atoms": 0.2, "formation_energy_eV_per_atom": -2.282, "structure_is_from": "the Materials Project"}], "energy_above_that_mixture_meV_per_atom": 4}, "structure": {"cell": {"a": 10.78}, "sites": [["Fr", "8c", 0.25, 0.25, 0.25], ["Rb", "4a", 0, 0, 0], ["Al", "4b", 0.5, 0.5, 0.5], ["Cl", "24e", 0.2839, 0, 0]], "relaxed_in": "r²SCAN+rVV10", "before_relaxation": {"source": "a guess, made by putting other elements into another crystal's structure, with its cell estimated from like compounds, by learned potentials and a fit to DFT's volumes", "space_group": "Fm-3m", "cell": {"a": 10.962}, "sites": [["Fr", "8c", 0.25, 0.25, 0.25], ["Rb", "4a", 0, 0, 0], ["Al", "4b", 0.5, 0.5, 0.5], ["Cl", "24e", 0.2848, 0, 0]]}}, "notes_on_the_results": {"notes": ["The RbCl in the mixture lies 5 meV per atom below its usual form, which is in space group Fm-3m (COD 9009736).", "The relaxed crystal is itself among the listed phases, one built by analogy with a form of Cs₂RbAlCl₆.", "No moments survive from a start with parallel spins.", "The band gap is direct, at Γ."]}, "run_times": {"relaxation_and_ground_state": ["The learned potential PET-MAD, first guess at the structure, which DFT may not use (10 atoms): 11 s on 4 vCPUs (Intel Xeon).", "r²SCAN+rVV10 single point, 3 runs (10 atoms): from 20 s (5×5×5 k-mesh) to 51 s (3×3×3 k-mesh, spin-polarised) on 4 vCPUs (Intel Xeon), summing to 94 s.", "r²SCAN+rVV10 relaxation (10 atoms, 3×3×3 k-mesh, 4 steps): 60 s on 4 vCPUs (Intel Xeon).", "r²SCAN+rVV10 single point with band energies, 2 runs (10 atoms, 3×3×3 k-mesh): 23 s (bands at 2 k-points) and 27 s (bands at 20 k-points) on 4 vCPUs (Intel Xeon).", "r²SCAN+rVV10+SOC single point with band energies (10 atoms, 3×3×3 k-mesh, bands at 6 k-points): 56 s on 16 vCPUs (Intel Xeon).", "Together these used 29 vCPU-minutes."]}}